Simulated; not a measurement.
{"formula": "VPt7Ge2", "space_group": "I4/mmm", "property": "magnetic moments under pressure", "method": {"name": "r²SCAN, from cells of slightly less and more volume with the shape and atoms relaxed, at 0 K", "program": "dft", "known_error": "In our tests of r²SCAN on three strongly magnetic metals, the net moment's fall with pressure was within 12% of the measured one in two of them, but three times too small in YFe₂, and in 29 crystals whose d ln m/d ln V was 1 or more, another meta-GGA found no magnetic order in half, and typically differed by a factor of two in the rest."}, "notes": ["The values leave out spin–orbit coupling.", "The remaining notes are on the crystal's structure and ground state.", "r²SCAN can give a metal moments that are too large, or that the real one lacks, and can choose the wrong order."], "structure": {"cell": {"a": 3.945, "c": 20.443}, "sites": [["V", "2a", 0, 0, 0], ["Pt", "2b", 0, 0, 0.5], ["Pt", "4d", 0, 0.5, 0.25], ["Pt", "8g", 0, 0.5, 0.0949], ["Ge", "4e", 0, 0, 0.3274]], "relaxed_in": "r²SCAN", "starting_structure": "a guess, made by putting other elements into another crystal's structure, and relaxing or resizing it with learned potentials"}, "values": {"log_moment_slope_with_log_volume": 1.34, "hydrostatic_bulk_modulus_GPa": 210}, "ground_state": {"method": "r²SCAN", "program": "dft", "energy_above_hull_meV_per_atom": 21, "magnetic_order": "antiferromagnetic"}, "notes_on_the_results": {"notes": ["With 2% less and more volume (steps of 0.02 in ln V), and the shape and atoms relaxed, in the same magnetic order, the pressure changes by +4.44 and −3.97 GPa, which is a bulk modulus of 210 GPa. Each 1% of volume changes a by 0.24% and c by 0.53%.", "The integral of the spin density's size, which is 0.21 μB per atom, changes by −2.71% when squeezed and by +2.64% when stretched, so d ln m/d ln V is 1.34."]}, "run_times": {"this_property": ["r²SCAN relaxation in a fixed cell, 6 runs (20 atoms, 270 k-points, spin-polarised): from 62 s (2 steps) to 1.9 min (4 steps) on 16 vCPUs (AMD EPYC), summing to 7.9 min."]}}